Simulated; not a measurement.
{"formula": "KNaS2O7", "space_group": "P-1", "property": "Seebeck coefficient against doping and temperature", "of": {"carriers": "holes"}, "method": {"name": "Boltzmann equation at a constant relaxation time, on r²SCAN's bands with spin–orbit coupling", "program": "The DFT code and BoltzTraP2 26.3.1", "known_error": "In our only tests with gaps over 1 eV in r²SCAN, on three oxides and TiCoSb, whose gaps reach 2.2 eV, it fell short of all 14 measured coefficients, typically by a third."}, "notes": ["BoltzTraP2 interpolated the bands from 157 k-points that symmetry leaves distinct, and misses further points near the edges by about 1 meV.", "Each mass is that of one parabolic band with as many holes and the same conductivity or Seebeck coefficient.", "The values without an axis are for grains of all orientations side by side. In so low a symmetry the axes are the conductivity's principal ones, which are found anew at each doping and temperature.", "While one sign of carrier conducts, the coefficient depends on how the relaxation time changes with energy, and not on its length. The second set of values has scattering in proportion to the density of states, which in doped crystals missed measurements by more, nearly always falling short, and sometimes had the wrong sign.", "Doping only moves the Fermi level in the static crystal's bands, which is crude at 10²¹ per cm³. Phonon drag and polarons are left out, and whether the crystal can be so doped or so heated isn't calculated.", "The remaining notes are on the crystal's structure and ground state.", "The gap in r²SCAN is typically 20 to 30% too narrow, by our tests."], "caution": "Some of these results are doubtful; see the notes after them.", "values": {"net_doping_per_cm3": [1e+18, 1e+19, 1e+20, 1e+21], "seebeck_coefficient_microvolt_per_K": {"300 K": [793, 595, 397, 203], "600 K": [844, 646, 448, 248], "900 K": [863, 665, 466, 266]}, "seebeck_coefficient_with_scattering_by_density_of_states_microvolt_per_K": {"300 K": [740, 542, 345, 160], "600 K": [827, 629, 431, 235], "900 K": [859, 661, 463, 264]}, "seebeck_coefficient_by_axis_microvolt_per_K": {"best conducting": {"300 K": [805, 606, 408, 213], "600 K": [842, 644, 445, 245], "900 K": [857, 658, 460, 259]}, "second": {"300 K": [786, 587, 389, 196], "600 K": [846, 648, 450, 252], "900 K": [868, 670, 471, 272]}, "third": {"300 K": [778, 580, 382, 190], "600 K": [847, 648, 450, 253], "900 K": [870, 672, 474, 275]}}, "conductivity_over_relaxation_time_1e18_per_ohm_m_s": {"300 K": [0.0014, 0.014, 0.14, 1.3], "600 K": [0.00089, 0.0089, 0.088, 0.84], "900 K": [0.00065, 0.0065, 0.065, 0.62]}, "conductivity_over_relaxation_time_by_axis_1e18_per_ohm_m_s": {"best conducting": {"300 K": [0.002, 0.02, 0.2, 1.9], "600 K": [0.0013, 0.013, 0.13, 1.2], "900 K": [0.00094, 0.0094, 0.093, 0.89]}, "second": {"300 K": [0.0016, 0.016, 0.15, 1.4], "600 K": [0.00094, 0.0094, 0.094, 0.89], "900 K": [0.0007, 0.007, 0.07, 0.67]}, "third": {"300 K": [0.00069, 0.0069, 0.068, 0.59], "600 K": [0.00041, 0.0041, 0.041, 0.38], "900 K": [0.00031, 0.0031, 0.031, 0.29]}}, "fermi_level_below_the_valence_band_top_eV": {"300 K": [-0.18, -0.13, -0.07, 0.0], "600 K": [-0.42, -0.31, -0.19, -0.06], "900 K": [-0.67, -0.5, -0.32, -0.13]}, "conductivity_mass_in_electron_masses": {"300 K": [20, 20, 20, 22], "600 K": [32, 32, 32, 34], "900 K": [43, 43, 44, 45]}, "seebeck_mass_in_electron_masses": {"300 K": [10, 10, 10, 9.9], "600 K": [7.6, 7.6, 7.5, 7.2], "900 K": [5.8, 5.8, 5.8, 5.6]}, "highest_power_factor_over_relaxation_time_1e10_W_per_m_K2_s": {"300 K": 5.3, "600 K": 5.2, "900 K": 4.4}, "doping_at_that_power_factor_per_cm3": {"300 K": 1e+21, "600 K": 1e+21, "900 K": 1e+21}, "seebeck_coefficient_at_that_power_factor_microvolt_per_K": {"300 K": 203, "600 K": 248, "900 K": 266}, "gap_of_these_bands_eV": 6.29}, "structure": {"cell": {"a": 5.887, "b": 7.161, "c": 7.41, "alpha": 100.98, "beta": 90.63, "gamma": 95.45}, "sites": [["K", "2i", 0.2179, 0.2778, 0.4333], ["Na", "2i", 0.1952, 0.1516, 0.9003], ["S", "2i", 0.2808, 0.671, 0.9039], ["S", "2i", 0.2982, 0.7787, 0.3067], ["O", "2i", 0.1087, 0.8953, 0.3085], ["O", "2i", 0.1073, 0.8019, 0.8943], ["O", "2i", 0.2266, 0.4815, 0.7964], ["O", "2i", 0.2804, 0.6544, 0.4394], ["O", "2i", 0.2682, 0.6217, 0.1126], ["O", "2i", 0.4804, 0.1154, 0.6952], ["O", "2i", 0.4898, 0.2436, 0.1134]], "relaxed_in": "r²SCAN", "starting_structure": "a calculated one from the Materials Project"}, "ground_state": {"method": "r²SCAN", "program": "dft", "energy_above_hull_meV_per_atom": 0, "magnetic_order": "none"}, "notes_on_the_results": {"notes": ["The holes are so heavy that they may hop rather than move in bands, which the calculation assumes.", "The bands have a gap of 6.29 eV, against a gap of 6.29 eV without spin–orbit coupling.", "Within 0.3 eV of their top, the valence bands have maxima at the zone-boundary point k = (0, 0.5, 0) (one valley), at the zone-boundary point k = (0, 0.5, −0.5) (one valley, 0.05 eV lower), at the zone-boundary point k = (0, 0.5, −0.5) (one valley, 0.09 eV lower) and at the zone-boundary point k = (0, 0, 0.5) (one valley, 0.18 eV lower). Here k is in the reciprocal axes of the conventional cell. Valleys with a barrier of under 15 meV between them count as one.", "The highest power factor is sought among the dopings of 10¹⁷ to 10²¹ per cm³ that give the coefficient the carriers' own sign, and leave the Fermi level within 0.5 eV of the gap. At 300, 600 and 900 K it is still rising at one of those limits."]}, "run_times": {"this_property": ["r²SCAN+SOC single point with band energies, 3 runs (22 atoms, 36 k-points): from 23 s (bands at 20 k-points) to 54 s (bands at 103 k-points) on 16 vCPUs (AMD EPYC), summing to 2.0 min.", "BoltzTraP2, band interpolation and Boltzmann transport (22 atoms, 13 bands, 157 irreducible k-points): 8 s on 4 vCPUs (Intel Xeon).", "BoltzTraP2, band interpolation and search for valleys (22 atoms, 13 bands, 157 irreducible k-points): 4 s on 4 vCPUs (Intel Xeon).", "Together these used 34 vCPU-minutes."]}}